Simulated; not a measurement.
{"formula": "LiYMo3O8", "space_group": "P3m1", "property": "surface energy and band edges", "of": {"face": "(0 1 -1 1)", "terminations": ["O, with Mo at 0.49 Å beneath it as cut", "O, with 2 O at 0.94 Å beneath it as cut"]}, "method": {"name": "r²SCAN+U (U = 2.7 eV on Mo) on a slab", "program": "our DFT code"}, "notes": ["The cut parts a slightly buckled plane of atoms, and a face that ends in the whole plane can have very different values.", "The cut breaks 9.0 Mo–O (2.08 to 2.09 Å) and 4.5 Y–O (2.31 to 2.32 Å) bonds per nm², for the two new faces together.", "The slab's two sides differ, so its energy and stress are their means, and any pair of numbers is in the order of the terminations.", "With a U, the d or f electrons at a face may have several states, and no other was sought.", "The slab is bare and stoichiometric. A learned potential (PET-OMat) chose its cut.", "The remaining notes are on the crystal's structure and ground state.", "In r²SCAN+U, our DFT code puts Mo₂O₃, of which our lists have no measured sample, 0.2 eV per Mo below a mixture of Mo and MoO₂, with the metal at its fitted energy. VASP, whose U acts on other orbitals, puts it 0.1 eV above. So the energy of a reaction in which trivalent Mo changes its valence is unsure by a few tenths of an eV per Mo, which can bear on the energy above the hull.", "The gap in r²SCAN+U may be too narrow, but a U on Mo or W can also open a gap in a crystal that is really a metal.", "r²SCAN+U can choose the wrong magnetic order, or give one to a crystal that really has none."], "caution": "Some of these results are doubtful; see the notes after them.", "values": {"mean_surface_energy_J_per_m2": null, "ionisation_energy_eV": null, "electron_affinity_eV": null}, "structure": {"cell": {"a": 6.094, "c": 4.976}, "sites": [["Li", "1a", 0, 0, 0], ["Y", "1b", "1/3", "2/3", 0.0587], ["Mo", "3d", 0.829, 0.171, 0.563], ["O", "1a", 0, 0, 0.3525], ["O", "1c", "2/3", "1/3", 0.7939], ["O", "3d", 0.1529, 0.8471, 0.7958], ["O", "3d", 0.5035, 0.4965, 0.3552]], "relaxed_in": "r²SCAN+U (U = 2.7 eV on Mo)", "starting_structure": "a calculated one from the Materials Project", "slab": {"atoms": 130, "thickness_A": 18.0, "surface_cell": {"a": 7.85, "b": 11.71, "gamma": 74.9}}}, "ground_state": {"method": "r²SCAN+U", "program": "our DFT code", "energy_above_hull_meV_per_atom": 83, "magnetic_order": "antiferromagnetic", "kind_of_order_is_decided_in_this_method": false}, "notes_on_the_results": {"notes": ["Those differ slightly, which adds to the error of any difference between the runs, and can by itself fail a check.", "As cut, the slab has an electric field inside, from a polar cut or from charge that passes between its sides, and it wasn't relaxed. Another termination of this face needn't have one. Such a field tilts a slab's levels, and makes its energy depend on its thickness. So its figures are unreliable, and none is given as a value.", "The remaining notes are on the crystal's structure and ground state.", "Started from a learned potential's guess instead, DFT relaxes the crystal into another form, with space group P3m1 and 11.54 Å³ per atom, which is 3 meV per atom lower.", "In its magnetic order, a distortion strains the crystal by up to 0.9% and shifts atoms by up to 0.06 Å, which is averaged out in the structure that is given.", "A U works against bonds between atoms of Mo or W, and favours moments in their place. In this crystal, atoms of Mo or W have moments, and their polyhedra share edges or faces. Not all such neighbours really bond. But if these do, their moments, their couplings and the gap may be false, and a form with shorter bonds may be more stable. An oxide may also seem much more stable than it is: of 36 with such moments, the U lowered the energy above the hull in 28, and by over 100 meV per atom in 11."], "on_the_method": {"known_error": "None applies, since it gives no value."}}, "run_times": {"this_property": ["The learned potential PET-OMat, first guess at the structure, which DFT may not use (26 atoms): 8 s on 4 vCPUs (Intel Xeon).", "The learned potential PET-OMat, screening and relaxations of candidate slabs, 5 runs: from 1.9 min (at most 96 atoms, 1 face) to 5.2 min (at most 96 atoms, 9 faces) on 16 vCPUs, summing to 15 min.", "Our DFT code, r²SCAN+U single point, 5 runs (130 atoms, spin-polarised, cell with vacuum): from 18 min (6 k-points) to 79 min (54 k-points) on 32 vCPUs (Intel Xeon), summing to 2.9 h.", "Our DFT code, r²SCAN+U single point, 10 runs (spin-polarised): from 15 s (26 atoms, 42 k-points) to 16 min (130 atoms, 6 k-points, cell with vacuum) on 16 vCPUs (Intel Xeon), summing to 46 min.", "Our DFT code, r²SCAN+U relaxation in a fixed cell (78 atoms, 6 k-points, spin-polarised, cell with vacuum, 22 steps): 58 min on 16 vCPUs (AMD EPYC).", "Our DFT code, r²SCAN+U relaxation in a fixed cell, 3 runs (spin-polarised): from 85 s (26 atoms, 40 k-points, 7 steps) to 12 min (26 atoms, 756 k-points, 8 steps) on 16 vCPUs (Intel Xeon), summing to 21 min.", "Our DFT code, r²SCAN+U relaxation in a fixed cell (130 atoms, 24 k-points, spin-polarised, cell with vacuum, 9 steps): 23 min on 32 vCPUs (Intel Xeon).", "Our DFT code, HSE06 single point, 2 runs (26 atoms, 24 k-points, spin-polarised): 78 s to 2.5 min each on 16 vCPUs (Intel Xeon).", "Our DFT code, PBEsol+U single point, 2 runs (26 atoms, 8 k-points, spin-polarised): 12 to 15 s each on 4 vCPUs (AMD EPYC).", "Our DFT code, PBEsol+U search for the lowest filling of the orbitals (26 atoms, 8 k-points, spin-polarised, light settings): 81 s on 4 vCPUs (AMD EPYC).", "Our DFT code, r²SCAN+U single point with band energies (26 atoms, 24 k-points, bands at 1 k-point, spin-polarised): 13 s on 16 vCPUs (Intel Xeon).", "Our DFT code, HSE06 single point (78 atoms, 8 k-points, spin-polarised, cell with vacuum): 4.6 h on 32 vCPUs (Intel Xeon).", "Our DFT code, r²SCAN+U single point, with its SCF unconverged (52 atoms, 20 k-points, spin-polarised, cell with vacuum): 24 min on 16 vCPUs (Intel Xeon).", "Our DFT code, r²SCAN+U single point, with its SCF unconverged, 4 runs (spin-polarised, cell with vacuum): from 27 min to 82 min (both of those: 130 atoms, 6 k-points) on 32 vCPUs (Intel Xeon), summing to 3.7 h.", "Our DFT code, r²SCAN+U single point, 3 runs (spin-polarised, cell with vacuum): from 31 min (52 atoms, 20 k-points) to 80 min (52 atoms, 99 k-points) on 32 vCPUs, summing to 2.8 h.", "Together these used 504 vCPU-hours.", "These runs were for 6 cuts of its faces together."]}}